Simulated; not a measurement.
{"formula": "GaHTe", "space_group": "Cm", "property": "refractive index and optical absorption", "method": {"name": "r²SCAN+rVV10 by independent particles, moved to HSE06's gap, without excitons, local fields, phonons or spin–orbit coupling", "program": "dft", "known_error": "In our tests on 54 crystals with direct gaps over 1.2 eV, it missed the refractive index measured below the gap by 3% on average, while Abbe numbers were about a quarter too high, and absorption near the edge was often only half the measured."}, "notes": ["Local fields would lower the index and the absorption most for light polarised perpendicular to its layers. In our tests on four layered semiconductors, that index less the one within the layers was 0.2 to 0.6 too high, so a large birefringence may be half the real one, and a small one many times too small or of the wrong sign. If p, d or f levels of Te form a band edge, spin–orbit coupling mixes them, which can brighten a weak or forbidden transition, though not one that parity forbids, and can shrink the spread between polarisations.", "The onsets share the error of HSE06's gap. In our tests on 150 semiconductors to which it gave 1 to 4 eV, HSE06 missed the measured gap by 0.3 eV on average, and was up to about 1 eV too narrow in ionic ones.", "The remaining notes are on the crystal's structure and ground state.", "The gap in r²SCAN+rVV10 is typically 20 to 30% too narrow, by our tests.", "With spin–orbit coupling a gap in r²SCAN+rVV10 is usually too narrow, so it needn't be nearer the real one than the gap without."], "caution": "Some of these results are doubtful; see the notes after them.", "structure": {"cell": {"a": 7.07, "b": 4.08, "c": 10.953, "beta": 102.14}, "sites": [["Ga", "2a", 0, 0, 0], ["Ga", "2a", 0.074, 0, 0.2256], ["H", "2a", 0.1644, 0, 0.6207], ["H", "2a", 0.2567, 0, 0.5981], ["Te", "2a", 0.4452, 0, 0.3421], ["Te", "2a", 0.6288, 0, 0.8835]], "relaxed_in": "r²SCAN+rVV10", "starting_structure": "a calculated one from the Alexandria database"}, "values": {"refractive_index_at_long_wavelengths": 2.61, "electronic_permittivity": 6.79, "refractive_index_at_589_nm": 2.9, "refractive_index_at_589_nm_by_polarisation": {"perpendicular to the ab plane": 2.7, "along b": 2.99, "along a": 2.99}, "birefringence_at_long_wavelengths": 0.255, "birefringence_at_589_nm": 0.294, "abbe_number": null, "onset_of_direct_absorption_at_1_per_μm_eV": 2.78, "onset_above_band_gap_eV": 0.79, "onset_of_direct_absorption_at_10_per_μm_eV": 3.04, "direct_absorption_at_589_nm_per_μm": 0, "efficiency_of_an_ideal_solar_cell_0.5_μm_thick_by_direct_absorption_percent": 8.0}, "ground_state": {"method": "r²SCAN+rVV10", "program": "dft", "energy_above_hull_meV_per_atom": 23, "magnetic_order": "none"}, "notes_on_the_results": {"notes": ["Every transition is moved up by 0.39 eV, which makes the least direct gap 2.33 eV, as in HSE06. The band gap in HSE06 is 1.99 eV, and without phonons nothing is absorbed between the two.", "The transition across r²SCAN+rVV10's least direct gap, at Γ, is weak: its Kane energy 2|p|²/m is 0.69 eV, as a mean over polarisations. The first transition at that point whose mean Kane energy is 1 eV or more lies 0.50 eV higher.", "Direct absorption that is under 1 per μm, but can still matter in a thick piece, begins at the least direct gap of 2.33 eV.", "Some polarisation reaches 1 per μm at 2.41 eV, and at 2.82 eV all of them do, a spread of 0.41 eV. The first polarisation lies perpendicular to the ab plane and the last along a, 89° apart.", "Up to 9 eV, the mean ε₂, smoothed by 0.1 eV, has peaks of 14 at 3.9 eV and 15 at 5.1 eV.", "The mean index rises by 0.3053 from 656 to 486 nm, for an Abbe number of 6.2, which doesn't count, since the crystal absorbs at or near those wavelengths.", "Sunlight (AM1.5G) offers 14.8 mA/cm² above the band gap of 1.99 eV, of which a film 500 nm thick on a mirror, with no reflection at its front, absorbs 5.2 by direct transitions. With only the radiative loss of a perfect absorber with that gap, a film's efficiency would be 8.0%. With so indirect a gap a real film also absorbs with a phonon's help, as silicon does, and could be far more efficient.", "Spin–orbit coupling, which is left out, narrows the least direct gap by 0.15 eV, and may move the onsets by as much.", "The remaining notes are on the crystal's structure and ground state.", "The crystal's relaxation began in space group P1 with 6 atoms in the primitive cell, and ended within 0.03 Å of the higher symmetry of space group Cm."]}, "run_times": {"this_property": ["HSE06 single point with band energies (6 atoms, 72 k-points, bands at 5 k-points): 13 s on 16 vCPUs (Intel Xeon).", "r²SCAN+rVV10 single point with independent-particle optics (6 atoms, 112 k-points, 59 bands, k·p interpolation between the k-points): 68 s on 4 vCPUs (Intel Xeon).", "r²SCAN+rVV10 single point with independent-particle optics (6 atoms, 112 k-points, 1 k-point for the optics, 12 empty bands): 50 s on 4 vCPUs (Intel Xeon).", "Together these used 11 vCPU-minutes."]}}